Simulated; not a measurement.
{"formula": "C14H10F4I2N6", "space_group": "P2_1/c", "property": "electric field gradients and quadrupole couplings", "method": {"name": "r²SCAN+rVV10", "program": "dft", "known_error": "In our tests on 74 crystals, 83 quadrupole couplings of various elements lay typically 10% from the measured ones, and within 25% four times in five, though small ones can be far off."}, "notes": ["The gradients are for atoms at rest. Vzz is the tensor's principal value of largest size. A coupling is the size of eQVzz/h, for the isotope's tabulated quadrupole moment Q (Stone, IAEA, INDC(NDS)-0833, 2021). A site's number counts its element's sites in the structure's order.", "Spin–orbit coupling is left out, which can move the gradients at and beside I. In our tests it moved some heavy elements' by next to nothing, and Bi's in Bi₂Se₃ by over half.", "Our tests had no ²H, and no ¹⁴N in a molecule. Where water or a CH₃, NH₃ or NH₄ group turns, a measured coupling is an average, and can be far smaller.", "The remaining notes are on the crystal's structure and ground state.", "In a crystal of molecules, the gap in r²SCAN+rVV10 was typically 35 to 45% narrower than by G₀W₀ in our tests."], "values": {"sites": {"C1": {"Vzz_1e21_V_per_m2": 4.03, "asymmetry": 0.56}, "C2": {"Vzz_1e21_V_per_m2": -1.41, "asymmetry": 0.18}, "C3": {"Vzz_1e21_V_per_m2": 4.2, "asymmetry": 0.52}, "C4": {"Vzz_1e21_V_per_m2": -1.88, "asymmetry": 0.67}, "C5": {"Vzz_1e21_V_per_m2": 3.17, "asymmetry": 0.63}, "C6": {"Vzz_1e21_V_per_m2": 1.83, "asymmetry": 0.75}, "C7": {"Vzz_1e21_V_per_m2": 2.64, "asymmetry": 0.58}, "H1": {"Vzz_1e21_V_per_m2": 2.84, "asymmetry": 0.1, "isotope": "2H", "quadrupole_coupling_size_MHz": 0.196, "highest_NQR_line_MHz": 0.152}, "H2": {"Vzz_1e21_V_per_m2": 2.77, "asymmetry": 0.06, "isotope": "2H", "quadrupole_coupling_size_MHz": 0.192, "highest_NQR_line_MHz": 0.147}, "H3": {"Vzz_1e21_V_per_m2": 3.74, "asymmetry": 0.17, "isotope": "2H", "quadrupole_coupling_size_MHz": 0.258, "highest_NQR_line_MHz": 0.205}, "H4": {"Vzz_1e21_V_per_m2": 2.85, "asymmetry": 0.22, "isotope": "2H", "quadrupole_coupling_size_MHz": 0.197, "highest_NQR_line_MHz": 0.159}, "H5": {"Vzz_1e21_V_per_m2": 2.74, "asymmetry": 0.1, "isotope": "2H", "quadrupole_coupling_size_MHz": 0.189, "highest_NQR_line_MHz": 0.147}, "N1": {"Vzz_1e21_V_per_m2": -9.13, "asymmetry": 0.48, "isotope": "14N", "quadrupole_coupling_size_MHz": 4.51, "highest_NQR_line_MHz": 3.93}, "N2": {"Vzz_1e21_V_per_m2": -8.07, "asymmetry": 0.03, "isotope": "14N", "quadrupole_coupling_size_MHz": 3.99, "highest_NQR_line_MHz": 3.02}, "N3": {"Vzz_1e21_V_per_m2": -7.77, "asymmetry": 0.32, "isotope": "14N", "quadrupole_coupling_size_MHz": 3.84, "highest_NQR_line_MHz": 3.19}, "I": {"Vzz_1e21_V_per_m2": 131, "asymmetry": 0.04, "Vzz_axis": "towards a neighbouring C", "isotope": "127I", "quadrupole_coupling_size_MHz": 2176, "highest_NQR_line_MHz": 653}, "F1": {"Vzz_1e21_V_per_m2": 28.4, "asymmetry": 0.13}, "F2": {"Vzz_1e21_V_per_m2": 28.1, "asymmetry": 0.13}}}, "structure": {"cell": {"a": 7.709, "b": 5.561, "c": 19.995, "beta": 101.88}, "sites": [["C", "4e", 0.0254, 0.0824, 0.438], ["C", "4e", 0.0756, 0.1232, 0.5609], ["C", "4e", 0.0991, 0.203, 0.4977], ["C", "4e", 0.2755, 0.7119, 0.7976], ["C", "4e", 0.3095, 0.7338, 0.3666], ["C", "4e", 0.4248, 0.1434, 0.322], ["C", "4e", 0.4599, 0.0876, 0.3927], ["H", "4e", 0.1999, 0.6696, 0.2594], ["H", "4e", 0.2612, 0.5675, 0.3846], ["H", "4e", 0.3984, 0.6088, 0.576], ["H", "4e", 0.4286, 0.6993, 0.0096], ["H", "4e", 0.4721, 0.1894, 0.8039], ["N", "4e", 0.3342, -0.004, 0.2763], ["N", "4e", 0.3999, 0.6199, 0.9142], ["N", "4e", 0.4488, 0.7385, 0.0607], ["I", "4e", 0.1912, 0.1992, 0.1523], ["F", "4e", 0.0542, 0.1687, 0.3787], ["F", "4e", 0.1945, 0.098, 0.9929]], "relaxed_in": "r²SCAN+rVV10", "starting_structure": "a measured one from the Crystallography Open Database"}, "ground_state": {"method": "r²SCAN+rVV10", "program": "dft", "energy_above_hull_meV_per_atom": 331, "magnetic_order": "none"}, "notes_on_the_results": {"notes": ["Among the atoms of I, Vzz lies along 2 different directions.", "By Löwdin's projections, I's p orbital along the axis of Vzz holds 0.99 electrons, and the two across it 1.93 each on average. These counts move charge from anions to cations, so they compare only between sites with like neighbours, and to about 0.03 electron. In our tests such counts followed large changes of a gradient, but not always those of about 10%."]}, "run_times": {"this_property": ["r²SCAN+rVV10 single point with electric field gradients (72 atoms, 60 k-points): 49 s on 16 vCPUs (Intel Xeon).", "r²SCAN+rVV10 single point (72 atoms, 60 k-points): 80 s on 16 vCPUs (Intel Xeon).", "Together these used 34 vCPU-minutes."]}}